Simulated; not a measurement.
{"formula": "C8H4N4O2Pb", "space_group": "C222_1", "property": "refractive index and optical absorption", "method": {"name": "r²SCAN+rVV10 by independent particles, moved to HSE06's gap, without excitons, local fields, phonons or spin–orbit coupling", "program": "dft", "known_error": "In our tests on 54 crystals with direct gaps over 1.2 eV, it missed the refractive index measured below the gap by 3% on average, while Abbe numbers were about a quarter too high, and absorption near the edge was often only half the measured."}, "notes": ["Local fields, which are strong in a molecule or a molecular ion, would lower the index most along its bonds, and can halve the birefringence, though they hardly changed a carbonate's. If p, d or f levels of Pb form a band edge, spin–orbit coupling mixes them, which can brighten a weak or forbidden transition, though not one that parity forbids.", "Coordinates of k are in the reciprocal axes of the conventional cell.", "The remaining notes are on the crystal's structure and ground state.", "The gap in r²SCAN+rVV10 is typically 20 to 30% too narrow, by our tests."], "caution": "The crystal's structure or ground state is in some doubt; see the notes after the results.", "values": {"refractive_index_at_long_wavelengths": 1.88, "electronic_permittivity": 3.53, "refractive_index_at_589_nm": 1.94, "refractive_index_at_589_nm_by_polarisation": {"along a": 1.85, "along b": 2.14, "along c": 1.79}, "birefringence_at_long_wavelengths": 0.299, "birefringence_at_589_nm": 0.347, "abbe_number": 21, "onset_of_direct_absorption_at_1_per_μm_eV": 4.62, "onset_above_band_gap_eV": 0.05, "onset_of_direct_absorption_at_10_per_μm_eV": 4.66, "direct_absorption_at_589_nm_per_μm": 0, "efficiency_of_an_ideal_solar_cell_0.5_μm_thick_by_direct_absorption_percent": 0.0}, "structure": {"cell": {"a": 7.006, "b": 17.06, "c": 7.329}, "sites": [["Pb", "4b", 0, 0.0617, 0.25], ["C", "4b", 0, 0.56, 0.25], ["C", "4b", 0, 0.6455, 0.25], ["C", "4b", 0, 0.8087, 0.25], ["C", "4b", 0, 0.8954, 0.25], ["C", "8c", 0.1072, 0.3134, 0.6201], ["C", "8c", 0.1064, 0.2322, 0.62], ["O", "8c", 0.0164, 0.0672, 0.6018], ["N", "8c", 0.092, 0.4407, 0.2617], ["N", "8c", 0.1544, 0.485, 0.7287], ["H", "8c", 0.1837, 0.3456, 0.5154], ["H", "8c", 0.1905, 0.1999, 0.5209]], "relaxed_in": "r²SCAN+rVV10", "starting_structure": "a measured one from the Crystallography Open Database"}, "ground_state": {"method": "r²SCAN+rVV10", "program": "dft", "energy_above_hull_meV_per_atom": 242, "magnetic_order": "none"}, "notes_on_the_results": {"notes": ["Every transition is moved up by 0.88 eV, which makes the least direct gap 4.62 eV, as in HSE06. The band gap in HSE06 is 4.57 eV, and without phonons nothing is absorbed between the two.", "The transition across r²SCAN+rVV10's least direct gap, at a point near k = (0.39, 0.92, 0.37), is weak: its Kane energy 2|p|²/m is 0.11 eV, as a mean over polarisations (0.02 along a, 0.31 along b and 0.00 along c). The first transition at that point whose mean Kane energy is 1 eV or more lies 0.29 eV higher. But absorption is strong just above that gap, so the transition across the least direct gap doesn't describe the edge.", "The polarisations' onsets lie close together: their spread, from where one reaches 1 per μm to where all do, is 0.06 eV.", "Up to 12 eV, the mean ε₂, smoothed, has peaks of 7.4 at 4.9 eV, 3.0 at 5.5 eV, 4.3 at 6.2 eV and 4.3 at 7.4 eV.", "The onsets share the error of HSE06's gap. In our tests on crystals other than halides to which it gave 4 to 6 eV, HSE06 missed 14 measured band gaps by 0.4 eV on average, nearly always too narrow, and 28 edges of absorption by as much, either way.", "The remaining notes are on the crystal's structure and ground state.", "Its volume ends 5% smaller than in the measured structure from which it began."]}, "run_times": {"this_property": ["HSE06 single point with band energies (38 atoms, 3×3×3 k-mesh, bands at 12 k-points): 1.8 min on 16 vCPUs (AMD EPYC).", "r²SCAN+rVV10 single point with independent-particle optics, 2 runs (38 atoms, 36 k-points): 28 s (1 k-point for the optics, 61 empty bands) and 3.2 min (101 empty bands) on 16 vCPUs (AMD EPYC).", "Together these used 87 vCPU-minutes."]}}